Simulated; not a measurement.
{"material": "amorphous SiO₂/largely crystalline HfO₂ with an oxide layer of 50% Lu and 50% P", "family": "dipole layers between amorphous silica and largely crystalline hafnia", "design": {"dopant": "P", "codopant": "Lu", "share": 50}, "added_cations_1e14_per_cm2": {"Lu": 3.63, "P": 3.63}, "method": "Learned potentials made this structure. NEP89 quenched the two films, and PET-MAD relaxed them, and then, with every mass set to 25 u, melted the middle of the stack at 5000 K, held it at 3200 K for 4.5 ps, cooled it to 1400 K in 9 ps and then to 100 K, and relaxed it. r²SCAN at 500 eV (PAW, Γ point, dipole correction) then relaxed it for up to 12 steps, towards 0.12 eV/Å. Atoms tagged 0 stayed where the potentials put them, and those tagged 2 moved as one body. The undoped stacks' and crystalline oxides' values were calculated beforehand in the DFT code, with the same PAW files. A threshold shift is the vacuum step of a blank, which is the same stack with a layer of HfO₂, less this stack's. In trials with P alone, no chain of bonds joined the silica to the hafnia in 3 of 16 cells. The shift of such a cell is that of two separate faces with the oxide between them, and not of a bonded gate stack.", "check_against_measurements": "This method missed its check: for six elements, differences between mean shifts were 0.32 V off, where 0.25 was allowed and predicting no change gives 0.44. That supports a large change's direction, and not its size. The other quantities are unchecked. No measured shift was compared for Lu. No measured shift was compared for P.", "limits": "There is no silicon channel, gate metal or fixed charge, and the layer was put at the interface by hand. The potentials have no explicit long-range electrostatics. PET-MAD's energies favour large dipoles more than r²SCAN's do, so it probably exaggerates differences between layers. The slab's free faces can set its gap. The melt's height is fixed by an assumed volume for each oxide, which the added thickness mostly repeats.", "note": "This is one small glass. Its step scatters from glass to glass by 0.6 to 1.2 V, depending on the layer, so only the mean of many is a prediction. A state's shares are as the DFT code divides it among the atoms, and another division would give other shares.", "zero_of_the_shifts": "The blank only adds HfO₂ to HfO₂, which should shift nothing, yet its vacuum step lies 0.26 ± 0.05 V from that of the stack with no layer, for an unknown cause. So the zero of these shifts is unsure by about that much, and those from the blank were mostly more negative than the measured ones.", "threshold_shift_of_all_cells_V": {"mean": -0.295, "standard_error": 0.094, "cells": 126, "mean_from_the_stack_with_no_layer": -0.034}, "r2SCAN": {"vacuum_step_hafnia_less_silica_eV": -0.815, "slab_gap_eV": 4.331, "highest_filled_state_shares": {"Si": 0.0, "O": 0.95, "Hf": 0.05, "P": 0.0, "Lu": 0.0}, "lowest_empty_state_shares": {"Si": 0.0, "O": 0.4, "Hf": 0.59, "P": 0.0, "Lu": 0.01}, "threshold_shift_V": -1.327, "largest_force_left_eV_per_angstrom": 0.082, "dopants": {"Lu": {"effective_coordination_number": 4.32, "oxygen_bond_angstrom": 2.151, "share_of_its_oxygens_on_Si": 0.59, "share_of_its_oxygens_on_Hf": 0.24}, "P": {"effective_coordination_number": 3.96, "oxygen_bond_angstrom": 1.537, "share_of_its_oxygens_on_Si": 0.12, "share_of_its_oxygens_on_Hf": 0.62}}, "Si_O_Si_bridges": 42, "oxygens_on_one_Si": 12, "O_O_bonds": 0}, "structure_from_the_learned_potentials": {"cell_angstrom": [10.5, 10.5, 30.0], "elements": "Si Si O O O Si O Si Si O O Si O O Si O O O O O O Si O O Si Si Si Si O O O Si O O O O Si O Si O O O O O Si O O O Si O O Si O Si O O Si O O O Si O Si O O O O O Si O Si O Hf O Hf O O O O O O O O O Hf Hf Hf Hf O O O O O O O Hf Hf Hf O O O O O Hf Hf O O O O Hf O Hf O O O Hf O Hf Hf O Hf O O Hf O O O O Hf Hf Hf O Hf O O O O O Hf O Hf O O O O P O P O O P Lu O O O P Lu Lu O O Lu O O O O O O O", "tags": "110100111011100001001011010000100110001000000011011111000101111100111011111111111121212121222112112221222221222212122122121212212121112121111222111111111111111111111111", "positions_angstrom": [[8.854, 5.94, 12.634], [5.862, 7.674, 9.764], [6.332, 1.3, 5.383], [3.032, 5.04, 10.432], [5.314, 8.679, 8.591], [4.929, 1.329, 6.237], [4.04, 2.541, 10.505], [7.28, 4.307, 10.535], [8.736, 8.966, 13.152], [9.841, 3.925, 7.11], [7.35, 3.073, 11.555], [8.412, 1.918, 11.859], [5.698, 4.524, 10.327], [1.359, 10.039, 5.63], [8.41, 9.022, 7.577], [3.289, 8.158, 5.81], [5.456, 6.79, 6.607], [7.906, 5.531, 11.4], [3.045, 9.826, 7.823], [9.927, 9.384, 7.148], [4.423, 7.165, 10.374], [8.284, 3.799, 7.572], [1.83, 1.3, 10.879], [8.494, 1.661, 13.417], [10.483, 0.13, 6.275], [8.685, 5.614, 15.548], [7.74, 1.018, 6.158], [6.879, 6.454, 7.301], [4.402, 2.863, 6.317], [0.426, 1.409, 7.145], [10.198, 0.378, 9.743], [3.821, 6.833, 6.589], [3.861, 0.31, 5.547], [9.926, 2.358, 11.395], [7.145, 8.943, 16.008], [8.003, 7.577, 6.972], [0.567, 2.962, 7.537], [3.082, 6.84, 8.068], [0.404, 1.759, 10.26], [7.867, 2.301, 7.144], [8.279, 9.181, 9.17], [9.19, 0.723, 5.404], [6.716, 6.516, 8.92], [3.444, 5.372, 5.963], [4.472, 10.071, 8.596], [1.948, 3.514, 6.962], [5.098, 10.118, 14.612], [4.134, 10.461, 10.124], [2.856, 9.693, 6.193], [8.724, 4.948, 13.998], [7.268, 9.716, 13.499], [3.04, 6.553, 9.768], [6.486, 8.417, 11.026], [6.692, 10.153, 15.057], [8.104, 3.951, 9.164], [0.556, 2.949, 9.155], [3.469, 4.04, 6.912], [3.09, 3.098, 14.176], [7.447, 10.14, 6.94], [9.842, 6.644, 15.855], [4.212, 4.047, 9.963], [3.8, 0.533, 12.499], [1.374, 6.53, 12.29], [10.355, 5.985, 12.081], [3.98, 4.497, 8.418], [5.157, 0.792, 7.771], [1.87, 7.11, 10.805], [7.89, 0.684, 10.924], [3.428, 1.126, 11.032], [7.414, 4.981, 6.876], [8.917, 10.068, 10.352], [8.443, 7.369, 13.249], [7.515, 6.738, 20.378], [8.012, 4.883, 19.331], [5.817, 4.026, 19.48], [7.04, 1.059, 15.794], [9.428, 0.124, 20.041], [9.357, 2.517, 20.888], [10.192, 1.548, 16.494], [6.04, 0.09, 20.531], [6.096, 5.372, 21.009], [7.538, 2.111, 18.66], [2.466, 9.569, 24.608], [6.004, 7.985, 20.995], [2.464, 2.885, 23.083], [5.794, 1.511, 17.417], [5.963, 8.134, 23.088], [9.628, 8.889, 19.163], [4.214, 6.73, 22.602], [4.6, 2.131, 19.028], [9.466, 9.565, 24.613], [7.714, 9.252, 22.796], [2.463, 1.509, 24.555], [9.266, 7.828, 20.814], [2.435, 0.208, 20.576], [4.216, 0.22, 24.18], [4.054, 3.916, 16.111], [9.014, 3.484, 18.469], [2.464, 6.759, 24.558], [0.714, 9.252, 22.792], [0.717, 6.731, 22.601], [7.912, 8.089, 18.62], [0.714, 4.002, 22.79], [5.964, 2.886, 23.083], [7.715, 0.218, 24.181], [2.462, 4.317, 24.609], [7.713, 6.732, 22.602], [3.981, 4.773, 19.888], [4.213, 1.481, 22.599], [7.715, 5.469, 24.181], [0.717, 1.48, 22.597], [9.465, 2.885, 23.082], [5.89, 6.61, 18.861], [5.966, 4.314, 24.612], [3.309, 7.207, 18.718], [4.214, 5.469, 24.183], [7.716, 1.481, 22.598], [6.129, 8.269, 17.582], [0.715, 5.468, 24.18], [9.465, 6.756, 24.555], [0.792, 1.389, 20.362], [4.215, 4.003, 22.794], [5.684, 3.752, 17.398], [9.465, 8.135, 23.087], [6.136, 2.669, 20.967], [4.218, 9.255, 22.791], [9.464, 1.505, 24.551], [2.732, 3.874, 17.527], [2.466, 8.135, 23.085], [4.261, 0.968, 20.592], [0.715, 0.22, 24.179], [5.201, 5.07, 14.847], [4.542, 6.682, 20.466], [1.144, 0.685, 18.336], [5.964, 9.563, 24.617], [5.411, 10.088, 17.847], [9.465, 4.315, 24.61], [0.386, 3.123, 18.99], [7.679, 1.212, 20.6], [2.306, 2.76, 20.841], [2.157, 4.128, 19.314], [5.966, 1.503, 24.55], [7.715, 4.003, 22.793], [5.962, 6.754, 24.558], [1.302, 5.937, 19.592], [5.724, 6.476, 15.077], [9.764, 9.447, 14.252], [2.025, 4.264, 14.118], [2.605, 7.681, 20.918], [1.039, 8.315, 18.983], [0.57, 0.369, 16.964], [0.531, 8.25, 15.258], [8.844, 4.224, 16.488], [7.19, 6.267, 15.677], [4.333, 1.906, 16.091], [2.019, 7.31, 19.529], [9.402, 2.69, 14.894], [3.334, 0.877, 14.595], [1.64, 0.009, 15.858], [2.43, 5.14, 15.288], [5.31, 9.04, 12.617], [5.641, 7.288, 13.8], [1.498, 7.599, 13.474], [5.001, 7.177, 16.232], [2.124, 5.096, 12.807], [9.314, 9.202, 11.653], [10.222, 9.564, 17.106], [0.667, 3.581, 14.225]]}, "structure_after_r2SCAN": {"cell_angstrom": [10.5, 10.5, 30.0], "elements": "Si Si O O O Si O Si Si O O Si O O Si O O O O O O Si O O Si Si Si Si O O O Si O O O O Si O Si O O O O O Si O O O Si O O Si O Si O O Si O O O Si O Si O O O O O Si O Si O Hf O Hf O O O O O O O O O Hf Hf Hf Hf O O O O O O O Hf Hf Hf O O O O O Hf Hf O O O O Hf O Hf O O O Hf O Hf Hf O Hf O O Hf O O O O Hf Hf Hf O Hf O O O O O Hf O Hf O O O O P O P O O P Lu O O O P Lu Lu O O Lu O O O O O O O", "tags": "110100111011100001001011010000100110001000000011011111000101111100111011111111111121212121222112112221222221222212122122121212212121112121111222111111111111111111111111", "positions_angstrom": [[8.805, 6.06, 12.582], [5.862, 7.676, 9.765], [6.332, 1.3, 5.383], [3.024, 5.063, 10.423], [5.314, 8.679, 8.591], [4.929, 1.329, 6.237], [4.01, 2.559, 10.465], [7.274, 4.345, 10.525], [8.77, 9.066, 13.094], [9.841, 3.925, 7.11], [7.376, 3.131, 11.566], [8.435, 1.963, 11.826], [5.69, 4.526, 10.326], [1.359, 10.039, 5.63], [8.41, 9.022, 7.577], [3.289, 8.158, 5.81], [5.456, 6.79, 6.607], [7.863, 5.604, 11.359], [3.045, 9.826, 7.823], [9.927, 9.384, 7.148], [4.432, 7.154, 10.356], [8.284, 3.799, 7.572], [1.817, 1.253, 10.823], [8.541, 1.698, 13.372], [10.483, 0.13, 6.275], [8.678, 5.764, 15.506], [7.74, 1.018, 6.158], [6.879, 6.454, 7.301], [4.402, 2.863, 6.317], [0.426, 1.409, 7.145], [10.169, 0.417, 9.659], [3.821, 6.833, 6.589], [3.861, 0.31, 5.547], [9.948, 2.373, 11.367], [7.229, 9.184, 15.894], [8.003, 7.577, 6.972], [0.567, 2.962, 7.537], [3.082, 6.84, 8.068], [0.399, 1.754, 10.231], [7.867, 2.301, 7.144], [8.279, 9.181, 9.17], [9.19, 0.723, 5.404], [6.716, 6.516, 8.92], [3.444, 5.372, 5.963], [4.472, 10.071, 8.596], [1.948, 3.514, 6.962], [5.202, 10.374, 14.528], [4.149, 10.47, 10.126], [2.856, 9.693, 6.193], [8.677, 5.09, 13.953], [7.338, 9.885, 13.401], [3.042, 6.57, 9.751], [6.497, 8.456, 10.991], [6.798, 10.397, 14.938], [8.104, 3.951, 9.164], [0.556, 2.949, 9.155], [3.469, 4.04, 6.912], [3.021, 3.239, 14.073], [7.447, 10.14, 6.94], [9.851, 6.794, 15.766], [4.203, 4.073, 9.962], [3.792, 0.628, 12.466], [1.322, 6.629, 12.198], [10.288, 6.14, 11.991], [3.98, 4.497, 8.418], [5.157, 0.792, 7.771], [1.846, 7.163, 10.712], [7.882, 0.747, 10.87], [3.41, 1.153, 10.988], [7.414, 4.981, 6.876], [8.908, 10.119, 10.309], [8.394, 7.493, 13.18], [7.616, 7.028, 20.208], [8.112, 5.209, 19.205], [5.925, 4.366, 19.263], [7.186, 1.315, 15.658], [9.536, 0.437, 19.946], [9.323, 2.946, 20.577], [10.306, 1.719, 16.346], [6.099, 0.391, 20.371], [6.175, 5.685, 20.848], [7.604, 2.401, 18.494], [2.562, 9.89, 24.406], [6.09, 8.29, 20.785], [2.56, 3.206, 22.88], [5.89, 1.793, 17.263], [6.06, 8.455, 22.886], [9.703, 9.201, 19.023], [4.31, 7.052, 22.4], [4.69, 2.43, 18.825], [9.562, 9.887, 24.411], [7.81, 9.574, 22.593], [2.56, 1.83, 24.353], [9.382, 8.121, 20.65], [2.556, 0.45, 20.381], [4.312, 0.541, 23.978], [4.096, 4.142, 15.927], [9.147, 3.714, 18.568], [2.561, 7.081, 24.356], [0.811, 9.574, 22.59], [0.814, 7.053, 22.399], [7.974, 8.423, 18.5], [0.81, 4.324, 22.588], [6.061, 3.207, 22.88], [7.812, 0.54, 23.979], [2.558, 4.639, 24.407], [7.809, 7.054, 22.4], [4.089, 5.072, 19.697], [4.31, 1.803, 22.396], [7.811, 5.79, 23.979], [0.813, 1.802, 22.395], [9.561, 3.206, 22.88], [5.999, 6.836, 18.684], [6.062, 4.635, 24.409], [3.416, 7.546, 18.53], [4.31, 5.79, 23.981], [7.812, 1.802, 22.396], [6.19, 8.536, 17.444], [0.812, 5.79, 23.978], [9.561, 7.077, 24.353], [0.961, 1.603, 20.164], [4.311, 4.324, 22.592], [5.739, 4.046, 17.194], [9.561, 8.456, 22.884], [6.208, 2.981, 20.769], [4.314, 9.577, 22.589], [9.561, 1.826, 24.349], [2.831, 4.092, 17.38], [2.562, 8.457, 22.883], [4.345, 1.307, 20.404], [0.812, 0.541, 23.976], [5.212, 5.329, 14.685], [4.634, 6.978, 20.29], [1.216, 0.819, 18.187], [6.06, 9.884, 24.414], [5.505, 10.374, 17.69], [9.562, 4.637, 24.407], [0.586, 3.296, 18.844], [7.716, 1.486, 20.416], [2.489, 2.991, 20.667], [2.288, 4.384, 19.153], [6.062, 1.824, 24.348], [7.812, 4.324, 22.59], [6.058, 7.076, 24.355], [1.446, 6.201, 19.386], [5.751, 6.719, 14.975], [9.821, 9.525, 14.175], [1.934, 4.386, 14.044], [2.678, 7.976, 20.726], [1.099, 8.552, 18.777], [0.632, 0.525, 16.814], [0.602, 8.346, 15.184], [8.835, 4.418, 16.467], [7.198, 6.492, 15.605], [4.448, 2.155, 15.917], [2.118, 7.596, 19.333], [9.261, 2.834, 14.894], [3.368, 1.05, 14.544], [1.715, 0.121, 15.743], [2.395, 5.306, 15.162], [5.365, 9.268, 12.533], [5.679, 7.542, 13.709], [1.501, 7.709, 13.362], [5.016, 7.435, 16.114], [2.011, 5.179, 12.71], [9.36, 9.285, 11.602], [10.233, 9.761, 16.951], [0.583, 3.722, 14.209]]}, "run_times": ["melt and quench of 2 cells with the learned potential PET-MAD, 64 runs (168 atoms): 2,691 to 5,800 s each on 4 vCPUs (AMD EPYC, Intel Xeon).", "r²SCAN relaxation, 128 runs (168 atoms): 142 to 1,393 s each on 16 vCPUs (AMD EPYC, Intel Xeon).", "HSE06 single point, 4 runs (168 atoms): 432 to 876 s each on 16 vCPUs (AMD EPYC, Intel Xeon)."]}